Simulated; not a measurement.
{"formula": "Re", "space_group": "P6_3/mmc", "property": "relaxed structure and ground state", "method": {"name": "r²SCAN", "program": "VASP 6.6.1", "in_general": "The crystal is relaxed with density functional theory in VASP, a plane-wave PAW code, using r²SCAN, a meta-GGA functional, with spin. DFT starts from a learned potential's guess (PET-MAD or PET-OMat) where that lies near the starting structure, and from the starting structure too where the guess goes far. A few collinear magnetic orders are tried wherever a moment survives, and the relaxation keeps the starting symmetry unless such an order lowers it. All this is at 0 K, for perfectly ordered crystals, without zero-point energy, spin–orbit coupling, a Hubbard U or long-range dispersion forces. VASP gives the energies, forces and stresses, and our own optimiser moves the atoms and the cell, with the stress corrected for the finite cutoff."}, "values": {"volume_Å3_per_atom": 14.68, "density_g_per_cm3": 21.06, "formation_energy_eV_per_atom": 0.0, "cohesive_energy_eV_per_atom": 7.39, "band_gap_eV": 0.0, "magnetic_order": "none"}, "structure": {"cell": {"a": 2.757, "c": 4.461}, "sites": [["Re", "2c", "1/3", "2/3", 0.25]], "relaxed_in": "r²SCAN", "starting_structure": "a measured one from the Crystallography Open Database", "before_relaxation": {"space_group": "P6_3/mmc", "cell": {"a": 2.761, "c": 4.458}, "sites": [["Re", "2c", "1/3", "2/3", 0.25]]}}, "measured": ["Measured at an unlisted temperature: a = 2.761 Å and c = 4.458 Å (Wyckoff, Crystal Structures, volume 1, 1963; COD 9008512). The relaxed volume is 0.2% smaller."], "notes_on_the_results": {"notes": ["Relaxed Re: space group P6_3/mmc, 2 atoms in the primitive cell, 14.68 Å³ per atom, 21.06 g/cm³", "Neighbours: Re has 12 Re (6 at 2.74 and 6 at 2.76 Å) [anticuboctahedron].", "Formation energy: 0.000 eV per atom, from hcp Re (space group P6_3/mmc).", "Magnetism: no moments. No lower state came from starting with parallel spins.", "Band gap (r²SCAN): none, so it is a metal. The density of states at the Fermi level, averaged over about 0.1 eV, is 0.75 per eV per atom."]}, "run_times": {"this_calculation": ["VASP, r²SCAN single point, 3 runs (2 atoms, light settings): from 17 s (196 k-points, spin-polarised) to 36 s (1,764 k-points, spin-polarised) on 4 vCPUs (AMD EPYC), summing to 71 s.", "The learned potential PET-OMat, finite-difference Hessian to precondition DFT's relaxation, 2 runs (2 atoms): 11 to 12 s each on 4 vCPUs (AMD EPYC).", "VASP, r²SCAN relaxation (2 atoms, 2,025 k-points, 2 steps): 38 s on 4 vCPUs (AMD EPYC).", "VASP, r²SCAN relaxation (2 atoms, 4,332 k-points, 2 steps): 47 s on 16 vCPUs (Intel Xeon).", "VASP, r²SCAN single point with band energies (2 atoms, 1,764 k-points, bands at 300 k-points): 37 s on 4 vCPUs (AMD EPYC).", "Together these used 24 vCPU-minutes."]}}